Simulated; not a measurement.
{"formula": "BeSiN2", "space_group": "Pna2_1", "property": "point defect", "of": {"defect": "P on Si's site"}, "method": {"name": "HSE06 supercell at one k-point, with the atoms held where r²SCAN left them after a search in PBEsol, and corrected for its size", "program": "VASP 6.6.1, with our DFT code for the band gap and the permittivities, and pydefect 0.10.1 for the correction", "known_error": "Twenty donors' levels were 0.13 eV from measured ones on average, but the eight deeper than 0.1 eV were 0.3 off and the worst 1.2."}, "notes": ["Charges from +1 to −3 were calculated, in a supercell of 128 atoms whose images lie 11.0 Å apart. There, at one mean-value k-point, away from Γ, VASP relaxed 17 defect structures with PBEsol, and then, with r²SCAN, the best at each charge that the defect held. A relaxation stops, often at its first step in the second functional, once it is predicted to gain under 4 meV more in the first or 8 meV in the second, and that gain is counted. One that runs out of steps may have up to 50 meV left. The size correction (after Kumagai and Oba) uses a static permittivity of 8.0 to 9.1 by axis.", "VASP then ran HSE06 on six of the defect's structures and on the perfect cell, with the atoms held. Those are the states that were stable in r²SCAN or might become so, and the hybrid hasn't tested any other charge. The valence-band top is the perfect cell's highest level, moved by r²SCAN's step from its k-point to the true top, and the gap of 6.5 eV is HSE06's by our DFT code.", "Only the nearest neighbours are listed, so longer bonds may be left out.", "The remaining notes are on the crystal's structure and ground state.", "The gap in r²SCAN is typically 20 to 30% too narrow, by our tests."], "caution": "Some of these results are doubtful; see the notes after them.", "structure": {"cell": {"a": 4.971, "b": 5.741, "c": 4.673}, "sites": [["Be", "4a", 0.083, 0.1253, 0], ["Si", "4a", 0.0851, 0.6251, -0.0003], ["N", "4a", 0.0847, 0.1281, 0.3795], ["N", "4a", 0.0791, 0.6221, 0.374]], "relaxed_in": "r²SCAN", "starting_structure": "a measured one from the Crystallography Open Database"}, "values": {"host_band_gap_eV": 6.5, "stable_charges": [1, -1, -3], "transition_levels": [{"charges": "+1/-1", "above_valence_band_eV": 5.31, "below_conduction_band_eV": 1.19}, {"charges": "-1/-3", "above_valence_band_eV": 6.19, "below_conduction_band_eV": 0.31}]}, "ground_state": {"method": "r²SCAN", "program": "our DFT code", "energy_above_hull_meV_per_atom": 0, "magnetic_order": "none"}, "notes_on_the_results": {"notes": ["As the Fermi level rises through the gap, the defect's charge goes from +1 to −1, then −3. (+1/−1) lies 5.31 eV above the valence-band top and 1.19 eV below the conduction-band bottom. It takes more than one electron at once (negative U), and there the charge 0 lies 0.78 eV higher. (−1/−3) lies 6.19 eV above the valence-band top and 0.31 eV below the conduction-band bottom. It takes more than one electron at once (negative U), and there the charge −2 lies 0.28 eV higher.", "Counting from the valence-band top, the study from r²SCAN's energies, in the same gap, has (+1/−1) at 5.43 eV; (−1/−3) at 6.25 eV.", "At a charge of +1, it has 4 N at 1.66 Å, where Si had 4 N at 1.74 Å. At a charge of −1, it has 3 N at 1.71 to 1.75 Å, where Si had 4 N at 1.74 Å, and one N atom has moved 0.9 Å away from the defect's site. At a charge of −3, it has 2 N at 1.79 Å, where Si had 4 N at 1.74 Å, and lies 0.5 Å off the site, and one N atom has moved 0.8 Å away from the defect's site.", "HSE06 often makes so wide a gap too narrow, by a few tenths of an eV or, in the widest, by over 2 eV, so levels may lie further from one edge or both than is given, and one just inside the true gap may be missed."]}, "run_times": {"this_property": ["Our DFT code, r²SCAN single point (16 atoms, 72 k-points): 4 s on 4 vCPUs (AMD EPYC).", "Our DFT code, HSE06 single point with band energies (16 atoms, 54 k-points, bands at 3 k-points): 18 s on 16 vCPUs (AMD EPYC).", "Our DFT code, r²SCAN single point with band energies (16 atoms, 180 k-points, bands at 4 k-points): 16 s on 4 vCPUs (AMD EPYC).", "Our DFT code, r²SCAN DFPT Γ-point phonons, permittivity and Born charges with their ground state (16 atoms, 72 k-points, further k-points of its own for the field's response): 11 s on 16 vCPUs (AMD EPYC).", "pydefect, finite-size charge corrections, 28 runs: 2 to 3 s each on 4 vCPUs (Intel Xeon), summing to 64 s.", "Its runs, timed or not, include those on the perfect crystal, and the semilocal search for the defect's structures."]}}